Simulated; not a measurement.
{"formula": "TiWIr6", "space_group": "P-6m2", "property": "Bader charges", "method": {"name": "r²SCAN, with Bader's analysis of the density", "program": "our DFT code", "known_error": "In our tests on over 100 crystals, our DFT code's and VASP's mean charges of an element differed by 0.01 e in the median, and by about 0.3 e at most, in perchlorates, where our DFT code's match a calculation with all the electrons."}, "notes": ["A Bader charge is not an oxidation state: in a salt it's usually smaller, and in an alloy it also counts how the atoms share the space.", "Our own script averages the atoms' charges, and gives any maximum of the density on a bond between two like atoms of a non-metal or metalloid to those atoms.", "Electrons between the atoms, as in an electride, count as an atom's unless the density has a maximum there.", "The values leave out spin–orbit coupling."], "structure": {"cell": {"a": 5.488, "c": 4.402}, "sites": [["Ti", "1a", 0, 0, 0], ["W", "1d", "1/3", "2/3", 0.5], ["Ir", "3j", 0.5005, 0.4995, 0], ["Ir", "3k", 0.8314, 0.1686, 0.5]], "relaxed_in": "r²SCAN", "starting_structure": "a calculated one from the Open Quantum Materials Database"}, "values": {"mean_charges_e": {"Ti": 1.63, "W": 1.34, "Ir": -0.49}, "mean_basin_volumes_Å3": {"Ti": 8.3, "W": 11.9, "Ir": 15.8}}, "ground_state": {"method": "r²SCAN", "program": "our DFT code", "energy_above_hull_meV_per_atom": 0, "magnetic_order": "none"}, "run_times": {"this_property": ["Our DFT code, r²SCAN single point with Bader charges (8 atoms, 891 k-points): 25 s on 4 vCPUs (AMD EPYC)."]}}